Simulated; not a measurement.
{"formula": "Tl3PaTe4", "space_group": "Cmmm", "property": "effective masses", "method": {"name": "r²SCAN+rVV10 without spin–orbit coupling or phonons, as the bare bands' conductivity masses, averaged over each edge's carriers at 300 K", "program": "The DFT code and BoltzTraP2 26.3.1"}, "notes": ["A carrier's mass is the harmonic mean over directions.", "The distance to the next band is the least at one k-point, among the states within 0.1 eV of the edge.", "In reality an actinide's 5f bands are much changed by spin–orbit coupling and by correlation, which are left out, so the figures for any edge that is made of them are only a rough guide.", "Coordinates of k are in the reciprocal axes of the conventional cell.", "The remaining notes are on the crystal's structure and ground state.", "Few compounds of Pa have been made, so a missing competing phase is likelier than usual.", "With spin–orbit coupling a gap in r²SCAN+rVV10 is usually too narrow, so it needn't be nearer the real one than the gap without."], "caution": "Some of these results are doubtful; see the notes after them.", "structure": {"cell": {"a": 9.675, "b": 13.178, "c": 4.516}, "sites": [["Tl", "2a", 0, 0, 0], ["Tl", "4f", 0.25, 0.25, 0.5], ["Pa", "2b", 0.5, 0, 0], ["Te", "4h", 0.2842, 0, 0.5], ["Te", "4i", 0, 0.2776, 0]], "relaxed_in": "r²SCAN+rVV10", "starting_structure": "a calculated one from the Alexandria database"}, "values": {"electron_mass_mₑ": 6.2, "electron_masses_by_direction_mₑ": {"along a": 4.1, "along c": 5.0, "along b": 25}, "electron_density_of_states_mass_mₑ": 7.1, "effective_density_of_conduction_states_at_300_K_per_cm3": 4.7e+20, "conduction_bottom_at": "near k = (0, 1, 0.42)", "distance_to_the_next_conduction_band_eV": 0.04, "hole_mass_mₑ": 0.51, "hole_masses_by_direction_mₑ": {"along c": 0.28, "along a": 0.5, "along b": 3.5}, "hole_density_of_states_mass_mₑ": 0.76, "effective_density_of_valence_states_at_300_K_per_cm3": 1.7e+19, "valence_top_at": "zone-boundary point k = (0, 1, 0)", "distance_to_the_next_valence_band_eV": 0.72}, "ground_state": {"method": "r²SCAN+rVV10", "program": "dft", "energy_above_hull_meV_per_atom": 6, "magnetic_order": "none"}, "notes_on_the_results": {"notes": ["Spin–orbit coupling may invert these bands, which would make these masses false.", "The gap of these bands, 0.16 eV, is well under HSE06's with spin–orbit coupling, 0.40, so a light band's mass is probably too light.", "The remaining notes are on the crystal's structure and ground state.", "In r²SCAN+rVV10, a gap as narrow as this crystal's is often half the real one, or less.", "Spin–orbit coupling takes the ground state's density of states at the Fermi level from 0.00 to 0.45 per eV per atom."], "on_the_method": {"known_error": "We have no test on bands as narrow as its electrons', whose masses depend strongly on the functional, and whose real carriers often hop as small polarons."}}, "run_times": {"this_property": ["r²SCAN+rVV10 single point with band energies, 6 runs (8 atoms, 105 k-points): from 12 s (bands at 45 k-points) to 24 s (bands at 320 k-points) on 16 vCPUs (Intel Xeon), summing to 1.8 min.", "r²SCAN+rVV10 single point with band energies (8 atoms, 105 k-points, bands at 1 k-point): 15 s on 4 vCPUs (Intel Xeon).", "BoltzTraP2, band interpolation and Boltzmann transport (8 atoms, 5 bands, 742 irreducible k-points): 24 s on 4 vCPUs (AMD EPYC).", "Together these used 32 vCPU-minutes."]}}